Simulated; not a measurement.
{"formula": "Ca2ZnN2", "space_group": "I4/mmm", "property": "vacancy", "of": {"defect": "N vacancy", "charge": 0}, "method": {"name": "r²SCAN supercell, relaxed in a fixed cell", "program": "dft", "known_error": "In 25 pure metals the vacancy's energy was 0.3 eV from the measured one on average and up to 1.1 eV off, and five vacancies other than O's in compounds with a gap were 0.2 to 1.1 eV too low; no alloy or metallic compound was checked, and of magnetic compounds only two oxides, whose O vacancies were 0.3 and 0.9 eV too high."}, "notes": ["It is in a supercell of 60 atoms that repeats every 10.1 Å.", "In the compound the chemical potential of N is at most its element's, and wherever it is lower, the vacancy costs less by as much.", "This functional tends to spread electrons that may really be localised, with a distortion and a deep level, and no starting structure was made to localise a single one.", "Only the neutral defect was calculated, though in a crystal with a gap a charged one may cost less."], "values": {"formation_energy_with_its_atom_put_in_its_element_eV": 1.97, "the_same_with_no_atom_moved_eV": 2.51, "element_as": "N₂ molecules", "change_of_net_moment_muB": null}, "structure": {"cell": {"a": 3.571, "c": 12.503}, "sites": [["Ca", "4e", 0, 0, 0.3369], ["Zn", "2a", 0, 0, 0], ["N", "4e", 0, 0, 0.1456]], "relaxed_in": "r²SCAN", "starting_structure": "a measured one from the Crystallography Open Database"}, "ground_state": {"method": "r²SCAN", "program": "dft", "energy_above_hull_meV_per_atom": 0, "magnetic_order": "none"}, "notes_on_the_results": {"notes": ["Relaxing moves the nearest atom, Zn, by 0.04 Å inwards.", "It has no moment in this cell, where both spins share an odd number of electrons equally, though a lone vacancy would have at least one unpaired. A state with 1.0 μB lies 0.04 eV lower in this cell. It was set aside, since it lies higher once each has its estimated correction for band filling. That estimate is rough for such a vacancy, so its moment is unsure. The crystal's gap in r²SCAN is 1.01 eV, and the vacancy leaves 1.0 electrons in the conduction band or near it. In so small a cell, the vacancy's energy can lie 0.5 eV from a lone one's.", "A learned potential (PET-OMat) gave DFT its first guess, and found no other low minimum by pushing the atoms around this vacancy.", "The remaining notes are on the crystal's structure and ground state.", "At its size, the gap in r²SCAN is typically 20 to 40% too narrow, by our tests, and can be under half the real one."]}, "run_times": {"this_property": ["The learned potential PET-OMat, relaxations of a supercell with a vacancy (59 atoms, 1 defect position): 43 s on 16 vCPUs (AMD EPYC).", "r²SCAN relaxation in a fixed cell, 2 runs (59 atoms, 8 k-points): 45 s (4 steps) and 5.9 min (spin-polarised, 6 steps) on 4 vCPUs.", "r²SCAN relaxation in a fixed cell (60 atoms, 8 k-points, 4 steps): 13 s on 16 vCPUs (AMD EPYC).", "r²SCAN single point, 6 runs: from 3 s (5 atoms, 96 k-points) to 2.8 min (59 atoms, 8 k-points, spin-polarised) on 4 vCPUs, summing to 6.5 min.", "Together these used 68 vCPU-minutes.", "Its runs, timed or not, include those on the perfect crystal, but not any shared ones behind its element's energy."]}}